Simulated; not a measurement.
{"material": "Mo(110) on Mg₂SiO₄(100) (olivine structure)", "family": "metal films on oxides and halides", "design": {"metal": "Mo(110)", "substrate": "Mg2SiO4(100)"}, "interface": "Mo(110) on Mg₂SiO₄(100) (olivine structure)", "metal_structure": "bcc", "model": "A clean film on a clean face, at 0 K. It is strained to a common cell with at least six of its atoms to a layer, and never to a smaller one or a multiple of that, even where the two lattices match, so it usually meets the face at many different sites. The work of adhesion is the work to part them, or twice the metal's surface energy if that is less. The contact angle follows from it by the Young–Dupré equation.", "method": "r²SCAN+rVV10 with PAW at 450 eV, in the DFT code. The learned potential PET-MAD searched for the face's reconstruction and the film's placing, and DFT relaxed the lowest that it found, with the ceramic's lower half held and the film's outer layers rigid. There is no dipole correction. Each material's crystal and surface energy, and an insulator's band edges, were calculated once beforehand, and aren't among this design's timed runs.", "check_against_measurements": {"summary": "The work of adhesion was compared with published wetting, mostly read at second hand (Harding 1970, Ogino 1973, Li 1992, Gladkikh 2015, and others). Nearly all is of liquid drops, whose works were divided by 0.78, the median ratio of the liquids' measured tensions to the calculated surface energies. On 46 pairs, changes were 0.73 J/m² off, against 0.84 for predicting none, but changes of substrate alone were no better than predicting none, and Fe, Co and Ni on silica came out about 1 J/m² too low. So the least change is supported only for a change of metal. A single contact angle, fitted to all pairs, does better, at 0.60. Pairs that reacted in the laboratory were left out, though some are allowed here, such as Ti on MgO. The angle was not scored, and the height and the barrier are unchecked. Three pairs that were found later, on Y₂O₃ and BaTiO₃, were missed by 0.4 to 0.6 J/m², and leave those figures nearly as they are. Only 16 of the listed crystals were compared, so the rest are unchecked, as are films of Sb, Bi and compounds.", "properties": {"work of adhesion": {"bar": "missed, with an error in a change of 0.73 J/m² where at most 0.45 was allowed, and 73% of signs right where 80% were needed", "least_change_taken_as_resolved": "0.8 J/m²"}}, "failed": {"a work of adhesion's change between two substrates": "an error in a change of 0.68 J/m², against a bar of 0.45 and 0.60 for predicting no change"}}, "known_limit": "The work to part is the strained film's, while the metal's surface energy is the unstrained one. The contact angle, the cap on the work of adhesion and any interface energy therefore mix the two, and may be biased where the strain changes the film's area by over 5%, as it does in this cell. The size of that bias wasn't calculated.", "work_of_adhesion_J_per_m2": 1.12, "work_to_part_J_per_m2": 1.12, "work_to_part_before_sides_relax_J_per_m2": 1.77, "work_to_part_by_PET_MAD_J_per_m2": 0.65, "given_back_as_sides_relax_J_per_m2": {"film": 0.44, "ceramic": 0.22}, "contact_angle_degrees": 132, "metal_surface_energy_J_per_m2": 3.37, "ceramic_surface_energy_mean_of_both_faces_J_per_m2": 1.37, "first_layer_above_highest_ceramic_atom_angstrom": 2.33, "first_layer_to_nearest_ceramic_atom": {"Mo–Mg": {"least_angstrom": 2.66, "mean_angstrom": 3.2, "film_atoms": 13, "film_atoms_near_the_least": 4, "near_means_within_angstrom": 0.35}, "Mo–O": {"least_angstrom": 2.27, "mean_angstrom": 3.09, "film_atoms": 13, "film_atoms_near_the_least": 3, "near_means_within_angstrom": 0.35}, "Mo–Si": {"least_angstrom": 2.88, "mean_angstrom": 4.0, "film_atoms": 13, "film_atoms_near_the_least": 1, "near_means_within_angstrom": 0.35}}, "in_the_top_angstrom_of_a_cell_of_the_bare_face": "1 Mg, 2 O and 1 Si", "area_angstrom2": 84.7, "film_principal_strains": [0.0015, -0.0685], "angle_as_laid_between_film_shortest_in_plane_bond_and_face_shortest_repeat_degrees": 10.2, "k_mesh": [4, 3, 1], "electron_barrier_with_HSE06_edges_eV": 2.77, "ceramic_HSE06_gap_on_its_mesh_eV": 6.75, "barrier_range_over_the_middle_atoms_eV": 0.49, "barrier_definition": "The bulk's HSE06 conduction edge, lined up on the electrostatic potential at the slab's middle atoms, less the slab's r²SCAN+rVV10 Fermi level. The range is the span of those atoms' line-ups. That span is between single sites of a thin, relaxed slab, and isn't the mean's error. In 173 test designs the innermost atoms alone moved the mean by at most about 0.25 eV.", "bulk_HSE06_and_r2SCAN_edges_seconds_on_16_CPUs": 66, "crystals": ["Mg₂SiO₄ is indexed in Pnma, with a = 10.146 Å, b = 5.956 Å, c = 4.743 Å, as DFT relaxed it. It started from the Crystallography Open Database's entry 9014297, which PET-MAD relaxed first."], "structure_relaxed_by_PET_MAD": {"cell_angstrom": [[-5.956, 4.743, 0.0], [-5.956, -9.486, 0.0], [0.0, 0.0, 29.15]], "elements": ["Mg", "Mg", "Mg", "O", "O", "O", "O", "O", "O", "Si", "Si", "Si", "O", "O", "O", "O", "O", "O", "Mg", "Mg", "Mg", "Mg", "Mg", "Mg", "O", "O", "O", "O", "O", "O", "Si", "Si", "Si", "O", "O", "O", "O", "O", "O", "Mg", "Mg", "Mg", "Mg", "Mg", "Mg", "O", "O", "O", "O", "O", "O", "Si", "Si", "Si", "O", "O", "O", "O", "O", "O", "Mg", "Mg", "Mg", "Mg", "Mg", "Mg", "O", "O", "O", "O", "O", "O", "Si", "Si", "Si", "O", "O", "O", "O", "O", "O", "Mg", "Mg", "Mg", "Mo", "Mo", "Mo", "Mo", "Mo", "Mo", "Mo", "Mo", "Mo", "Mo", "Mo", "Mo", "Mo", "Mo", "Mo", "Mo", "Mo", "Mo", "Mo", "Mo", "Mo", "Mo", "Mo", "Mo", "Mo", "Mo", "Mo", "Mo", "Mo", "Mo", "Mo", "Mo", "Mo", "Mo", "Mo", "Mo", "Mo", "Mo", "Mo", "Mo", "Mo", "Mo", "Mo", "Mo", "Mo", "Mo", "Mo", "Mo", "Mo", "Mo", "Mo", "Mo"], "positions_angstrom": [[-7.447, -2.17, 5.5], [-7.447, -6.914, 5.5], [-1.492, -2.17, 5.5], [-9.093, -1.334, 5.678], [-9.093, -6.077, 5.678], [-3.137, -1.334, 5.678], [-5.801, -6.078, 5.678], [-5.801, 3.409, 5.678], [-5.801, -1.334, 5.678], [-4.469, -6.73, 6.356], [-4.469, 2.757, 6.356], [-4.469, -1.987, 6.356], [-10.424, -3.578, 6.511], [-4.469, 1.166, 6.511], [-4.469, -3.578, 6.511], [-7.447, -3.488, 6.859], [-7.447, -8.232, 6.859], [-7.447, 1.255, 6.859], [-5.908, -4.72, 7.341], [-11.864, -4.72, 7.341], [-5.908, 0.024, 7.341], [-8.986, -4.72, 7.342], [-3.03, 0.024, 7.342], [-3.03, -4.72, 7.342], [-4.469, -6.024, 7.875], [-4.469, 3.463, 7.875], [-4.469, -1.28, 7.875], [-7.446, -1.132, 8.245], [-7.446, -5.875, 8.245], [-1.491, -1.132, 8.245], [-7.446, -2.739, 8.363], [-7.446, -7.482, 8.363], [-7.446, 2.004, 8.363], [-8.743, -3.445, 9.05], [-2.788, 1.299, 9.05], [-2.788, -3.445, 9.05], [-6.149, -3.444, 9.05], [-6.149, -8.188, 9.05], [-6.149, 1.299, 9.05], [-10.422, -2.413, 9.618], [-4.467, 2.33, 9.618], [-4.467, -2.413, 9.618], [-7.439, -0.053, 10.211], [-7.442, -4.776, 10.22], [-1.495, -0.064, 10.167], [-9.126, -1.072, 10.759], [-9.116, -5.812, 10.77], [-3.173, -1.073, 10.758], [-5.776, -5.814, 10.764], [-5.755, 3.673, 10.753], [-5.765, -1.078, 10.768], [-4.471, -5.11, 11.45], [-10.418, -5.1, 11.449], [-4.469, -0.369, 11.457], [-10.418, -3.494, 11.565], [-4.46, 1.244, 11.577], [-4.478, -3.5, 11.53], [-7.453, -3.697, 12.052], [-1.5, 1.081, 11.898], [-7.396, 1.037, 11.99], [-5.973, -2.376, 12.515], [-6.001, -7.088, 12.465], [-5.976, 2.367, 12.447], [-8.895, -2.36, 12.48], [-8.9, -7.084, 12.47], [-2.962, -2.405, 12.464], [-4.474, -5.874, 12.93], [-10.424, -5.834, 12.948], [-4.46, -1.098, 12.953], [-7.451, -1.257, 13.311], [-7.467, -5.987, 13.357], [-1.48, -1.271, 13.216], [-7.414, -4.398, 13.567], [-1.484, 0.304, 13.352], [-7.482, 0.33, 13.501], [-8.718, -3.708, 14.325], [-2.754, 0.978, 14.156], [-2.891, -3.741, 14.083], [-6.056, -3.778, 14.23], [-6.17, -8.479, 14.124], [-6.2, 0.963, 14.318], [-10.427, -4.7, 14.511], [-4.48, 0.022, 14.531], [-4.434, -4.804, 14.526], [-10.826, -4.557, 17.131], [-12.988, -5.936, 16.914], [-6.494, 0.884, 16.649], [-8.852, -0.584, 16.913], [-11.214, -2.049, 16.951], [-13.461, -3.479, 16.078], [-15.636, -4.93, 17.109], [-9.263, 2.036, 16.864], [-11.77, 0.516, 16.862], [-13.976, -1.073, 16.915], [-10.203, -7.142, 16.959], [-12.069, 3.084, 16.874], [-8.504, -3.098, 16.586], [-9.333, -5.104, 19.148], [-11.651, -6.633, 19.132], [-5.247, 0.333, 19.13], [-7.513, -1.121, 19.063], [-9.794, -2.559, 19.122], [-12.142, -4.024, 19.171], [-14.381, -5.51, 19.206], [-7.967, 1.442, 19.063], [-10.262, -0.012, 19.09], [-12.559, -1.482, 19.129], [-14.823, -2.938, 19.129], [-10.736, 2.504, 19.099], [-13.034, 1.07, 19.057], [-10.728, -4.588, 21.427], [-13.018, -6.047, 21.427], [-6.604, 0.885, 21.427], [-8.895, -0.574, 21.427], [-11.186, -2.034, 21.427], [-13.476, -3.493, 21.427], [-15.767, -4.952, 21.427], [-9.353, 1.98, 21.427], [-11.644, 0.52, 21.427], [-13.934, -0.939, 21.427], [-10.27, -7.142, 21.427], [-12.102, 3.075, 21.427], [-8.437, -3.128, 21.427], [-9.353, -5.135, 23.65], [-11.644, -6.594, 23.65], [-5.23, 0.338, 23.65], [-7.521, -1.121, 23.65], [-9.811, -2.581, 23.65], [-12.102, -4.04, 23.65], [-14.393, -5.5, 23.65], [-7.979, 1.433, 23.65], [-10.27, -0.027, 23.65], [-12.56, -1.486, 23.65], [-14.851, -2.946, 23.65], [-10.728, 2.527, 23.65], [-13.018, 1.068, 23.65]]}, "structure_relaxed_by_DFT": {"cell_angstrom": [[-5.956, 4.743, 0.0], [-5.956, -9.486, 0.0], [0.0, 0.0, 29.15]], "elements": ["Mg", "Mg", "Mg", "O", "O", "O", "O", "O", "O", "Si", "Si", "Si", "O", "O", "O", "O", "O", "O", "Mg", "Mg", "Mg", "Mg", "Mg", "Mg", "O", "O", "O", "O", "O", "O", "Si", "Si", "Si", "O", "O", "O", "O", "O", "O", "Mg", "Mg", "Mg", "Mg", "Mg", "Mg", "O", "O", "O", "O", "O", "O", "Si", "Si", "Si", "O", "O", "O", "O", "O", "O", "Mg", "Mg", "Mg", "Mg", "Mg", "Mg", "O", "O", "O", "O", "O", "O", "Si", "Si", "Si", "O", "O", "O", "O", "O", "O", "Mg", "Mg", "Mg", "Mo", "Mo", "Mo", "Mo", "Mo", "Mo", "Mo", "Mo", "Mo", "Mo", "Mo", "Mo", "Mo", "Mo", "Mo", "Mo", "Mo", "Mo", "Mo", "Mo", "Mo", "Mo", "Mo", "Mo", "Mo", "Mo", "Mo", "Mo", "Mo", "Mo", "Mo", "Mo", "Mo", "Mo", "Mo", "Mo", "Mo", "Mo", "Mo", "Mo", "Mo", "Mo", "Mo", "Mo", "Mo", "Mo", "Mo", "Mo", "Mo", "Mo", "Mo", "Mo"], "positions_angstrom": [[-7.447, -2.17, 5.5], [-7.447, -6.914, 5.5], [-1.492, -2.17, 5.5], [-9.093, -1.334, 5.678], [-9.093, -6.077, 5.678], [-3.137, -1.334, 5.678], [-5.801, -6.078, 5.678], [-5.801, 3.409, 5.678], [-5.801, -1.334, 5.678], [-4.469, -6.73, 6.356], [-4.469, 2.757, 6.356], [-4.469, -1.987, 6.356], [-10.424, -3.578, 6.511], [-4.469, 1.166, 6.511], [-4.469, -3.578, 6.511], [-7.447, -3.488, 6.859], [-7.447, -8.232, 6.859], [-7.447, 1.255, 6.859], [-5.908, -4.72, 7.341], [-11.864, -4.72, 7.341], [-5.908, 0.024, 7.341], [-8.986, -4.72, 7.342], [-3.03, 0.024, 7.342], [-3.03, -4.72, 7.342], [-4.469, -6.024, 7.875], [-4.469, 3.463, 7.875], [-4.469, -1.28, 7.875], [-7.446, -1.132, 8.245], [-7.446, -5.875, 8.245], [-1.491, -1.132, 8.245], [-7.446, -2.739, 8.363], [-7.446, -7.482, 8.363], [-7.446, 2.004, 8.363], [-8.743, -3.445, 9.05], [-2.788, 1.299, 9.05], [-2.788, -3.445, 9.05], [-6.149, -3.444, 9.05], [-6.149, -8.188, 9.05], [-6.149, 1.299, 9.05], [-10.422, -2.413, 9.618], [-4.467, 2.33, 9.618], [-4.467, -2.413, 9.618], [-7.44, -0.046, 10.197], [-7.44, -4.769, 10.205], [-1.497, -0.062, 10.143], [-9.123, -1.07, 10.748], [-9.116, -5.809, 10.76], [-3.178, -1.069, 10.748], [-5.774, -5.811, 10.751], [-5.756, 3.676, 10.741], [-5.774, -1.076, 10.762], [-4.468, -5.109, 11.439], [-10.42, -5.102, 11.439], [-4.477, -0.37, 11.444], [-10.419, -3.495, 11.558], [-4.466, 1.246, 11.569], [-4.477, -3.499, 11.529], [-7.451, -3.686, 12.031], [-1.5, 1.094, 11.855], [-7.406, 1.048, 11.979], [-5.974, -2.371, 12.529], [-6.005, -7.079, 12.431], [-5.985, 2.374, 12.428], [-8.887, -2.355, 12.457], [-8.9, -7.074, 12.445], [-2.971, -2.396, 12.465], [-4.471, -5.88, 12.916], [-10.428, -5.831, 12.941], [-4.467, -1.087, 12.945], [-7.458, -1.245, 13.321], [-7.461, -5.988, 13.338], [-1.484, -1.263, 13.193], [-7.405, -4.4, 13.541], [-1.49, 0.312, 13.296], [-7.494, 0.345, 13.49], [-8.702, -3.714, 14.312], [-2.754, 0.986, 14.112], [-2.9, -3.722, 14.086], [-6.043, -3.784, 14.199], [-6.193, -8.476, 14.1], [-6.216, 0.973, 14.32], [-10.433, -4.675, 14.482], [-4.485, 0.058, 14.488], [-4.426, -4.817, 14.496], [-10.787, -4.556, 17.121], [-13.0, -5.923, 16.933], [-6.51, 0.901, 16.664], [-8.865, -0.627, 16.937], [-11.194, -2.017, 16.921], [-13.47, -3.49, 16.018], [-15.651, -4.968, 17.064], [-9.274, 1.969, 16.83], [-11.733, 0.548, 16.87], [-13.949, -1.124, 16.929], [-10.221, -7.158, 16.958], [-12.056, 3.12, 16.911], [-8.51, -3.197, 16.583], [-9.329, -5.117, 19.148], [-11.647, -6.631, 19.141], [-5.24, 0.331, 19.146], [-7.509, -1.126, 19.091], [-9.79, -2.565, 19.133], [-12.14, -4.026, 19.183], [-14.383, -5.516, 19.193], [-7.966, 1.426, 19.074], [-10.27, -0.016, 19.1], [-12.544, -1.487, 19.141], [-14.825, -2.953, 19.129], [-10.724, 2.506, 19.107], [-13.042, 1.07, 19.075], [-10.725, -4.588, 21.414], [-13.016, -6.048, 21.414], [-6.602, 0.885, 21.414], [-8.892, -0.575, 21.414], [-11.183, -2.034, 21.414], [-13.474, -3.494, 21.414], [-15.764, -4.953, 21.414], [-9.351, 1.979, 21.414], [-11.641, 0.52, 21.414], [-13.932, -0.94, 21.414], [-10.267, -7.142, 21.414], [-12.099, 3.074, 21.414], [-8.434, -3.129, 21.414], [-9.351, -5.136, 23.637], [-11.641, -6.595, 23.637], [-5.228, 0.337, 23.637], [-7.518, -1.122, 23.637], [-9.809, -2.582, 23.637], [-12.099, -4.041, 23.637], [-14.39, -5.5, 23.637], [-7.976, 1.432, 23.637], [-10.267, -0.028, 23.637], [-12.558, -1.487, 23.637], [-14.848, -2.946, 23.637], [-10.725, 2.526, 23.637], [-13.016, 1.067, 23.637]]}, "notes_on_the_results": {"warnings": ["The ceramic's top, from which the height is taken, is at its highest Mg, and 0.20 Å above the bare face's. Of the atoms in its outer 1 Å, 3 of 3 Mg have risen by 0.19 to 0.20 Å, 2 of 8 O have risen by 0.19 to 0.20 Å and 1 of 3 Si has sunk by 0.15 Å. The rest have kept their heights within 0.1 Å."]}, "run_times": ["search of a film's placings with PET-MAD (136 atoms): 155 s on 16 vCPUs (AMD EPYC).", "r²SCAN+rVV10 relaxation of a slab, 5 runs (52 to 136 atoms): 39 to 585 s each on 16 vCPUs (AMD EPYC).", "r²SCAN+rVV10 levels of a slab (136 atoms): 104 s on 16 vCPUs (AMD EPYC)."]}